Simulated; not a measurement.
{"formula": "AcCoRuO6", "space_group": "P312", "property": "phonon spectrum", "method": {"name": "harmonic phonons by finite displacements in r²SCAN+U", "program": "Our DFT code for the forces and phonopy 4.13 for the interpolation, with our own scripts for the force constants and sums", "known_error": "In our tests of r²SCAN, 11 of 136 crystals with a measured structure had an imaginary mode, and in 7 crystals whose lowest mode was at 20i to 73i cm⁻¹, VASP's lay within 9 cm⁻¹ of it."}, "notes": ["The force constants are from frozen waves at 4 distinct wavevectors, on a superlattice that is at least 10 Å across. The softest waves were calculated again with more k-points.", "The electrons are smeared by 0.15 eV, which weakens any anomaly that comes from the Fermi surface.", "The zone's boundary is listed only where a wave doubles the cell.", "r²SCAN can invent an imaginary mode in a magnetic metal: in our test it gave a stable ferromagnet (hcp Co) a large one, in two programs.", "The k-points can move a metal's low modes far: in our tests a denser mesh raised one by half in one metal, and made a large imaginary one real in another.", "The spectrum is that of this magnetic state, and weak moments that the real metal lacks could hide an instability.", "The dispersion's lines are in the reciprocal axes of the conventional cell, and run from Γ up to the wave that doubles the primitive cell. A point with * is interpolated, which is least sure for the lowest branches, and can make a real mode imaginary.", "A negative frequency is an imaginary one.", "The vibrations are calculated without spin–orbit coupling, which can shift them with such heavy atoms.", "The remaining notes are on the crystal's structure and ground state.", "The magnetic orders were compared without spin–orbit coupling, which is strong on Ru, and can change which is lowest.", "r²SCAN+U can choose the wrong magnetic order, or give one to a crystal that really has none."], "caution": "Some of these results are doubtful; see the notes after them.", "values": {"has_imaginary_modes": true, "most_imaginary_frequency_cm-1": -24, "most_imaginary_at": "L", "highest_frequency_cm-1": 716, "optical_frequencies_at_gamma_cm-1": [97, 99, 99, 231, 231, 233, 239, 239, 262, 326, 351, 351, 413, 413, 515, 515, 528, 528, 531, 574, 593, 603, 603, 716], "frequencies_at_zone_boundary_cm-1": {"L": [-24, 75, 77, 85, 133, 154, 208, 213, 223, 243, 256, 262, 298, 339, 369, 425, 495, 495, 515, 523, 532, 537, 558, 564, 572, 629, 647], "M": [30, 51, 76, 92, 120, 137, 201, 208, 226, 248, 255, 284, 293, 348, 360, 470, 482, 494, 499, 524, 530, 537, 561, 565, 593, 596, 673], "A": [68, 68, 79, 79, 97, 122, 208, 208, 238, 276, 276, 294, 300, 359, 359, 460, 460, 516, 516, 525, 525, 527, 535, 580, 580, 630, 691]}, "dispersion_cm-1": {"(ζ, 0, 0)": {"ζ = 0": [0, 0, 0, 97, 99, 99, 231, 231, 233, 239, 239, 262, 326, 351, 351, 413, 413, 515, 515, 528, 528, 531, 574, 593, 603, 603, 716], "ζ = 1/24*": [-3, 13, 19, 96, 99, 99, 228, 231, 233, 239, 240, 263, 326, 351, 351, 414, 414, 514, 515, 528, 528, 531, 574, 592, 603, 603, 715], "ζ = 1/4*": [17, 55, 72, 87, 97, 140, 193, 206, 229, 241, 250, 284, 317, 349, 358, 443, 443, 502, 506, 528, 531, 535, 568, 578, 598, 601, 695], "ζ = 1/2": [30, 51, 76, 92, 120, 137, 201, 208, 226, 248, 255, 284, 293, 348, 360, 470, 482, 494, 499, 524, 530, 537, 561, 565, 593, 596, 673]}, "(ζ, ζ, 0)": {"ζ = 0": [0, 0, 0, 97, 99, 99, 231, 231, 233, 239, 239, 262, 326, 351, 351, 413, 413, 515, 515, 528, 528, 531, 574, 593, 603, 603, 716], "ζ = 1/3*": [36, 68, 97, 101, 113, 147, 203, 208, 225, 242, 256, 257, 316, 339, 361, 478, 479, 497, 511, 525, 532, 537, 539, 545, 574, 642, 658], "ζ = 1/2": [30, 51, 76, 92, 120, 137, 201, 208, 226, 248, 255, 284, 293, 348, 360, 470, 482, 494, 499, 524, 530, 537, 561, 565, 593, 596, 673]}, "(0, 0, ζ)": {"ζ = 0": [0, 0, 0, 97, 99, 99, 231, 231, 233, 239, 239, 262, 326, 351, 351, 413, 413, 515, 515, 528, 528, 531, 574, 593, 603, 603, 716], "ζ = 1/4*": [42, 42, 71, 93, 93, 112, 214, 219, 233, 256, 267, 271, 319, 354, 357, 428, 438, 512, 517, 527, 528, 531, 551, 593, 594, 614, 704], "ζ = 1/2": [68, 68, 79, 79, 97, 122, 208, 208, 238, 276, 276, 294, 300, 359, 359, 460, 460, 516, 516, 525, 525, 527, 535, 580, 580, 630, 691]}}, "density_of_states": {"bin_width_cm-1": 40, "percent_of_modes": [2, 8, 7, 4, 4, 9, 9, 5, 5, 3, 1, 5, 9, 15, 8, 4, 2, 1], "percent_imaginary": "<0.1"}, "mean_frequency_cm-1": null, "zero_point_energy_meV_per_atom": null, "vibrational_entropy_J_per_K_mol_atoms": null, "isochoric_heat_capacity_J_per_K_mol_atoms": null}, "structure": {"cell": {"a": 5.058, "c": 5.318}, "sites": [["Co", "1a", 0, 0, 0], ["Ac", "1d", "1/3", "2/3", 0.5], ["Ru", "1e", "2/3", "1/3", 0], ["O", "6l", 0.3288, 0.0477, 0.7997]], "relaxed_in": "r²SCAN+U (U = 2.3 eV on Co)", "starting_structure": "a calculated one from the Alexandria database"}, "ground_state": {"method": "r²SCAN+U", "program": "our DFT code", "energy_above_hull_meV_per_atom": 10, "magnetic_order": "ferromagnetic"}, "notes_on_the_results": {"notes": ["There are imaginary modes at 1 of the 4 wavevectors that were calculated. The lowest calculated mode is 24i cm⁻¹ at L. It has 57% of its kinetic energy on Ac, 20% on O and 15% on Ru, and moves the atoms mostly perpendicular to c. O moves furthest. So the crystal, as calculated, would probably distort at 0 K, unless zero-point motion prevents it. Heat can make such a structure stable, which harmonic phonons can't show.", "The sums over the modes don't count as values, since they need every mode to be real. With every imaginary mode taken as a real one of the same size, the sums over the zone give a mean frequency of 351 cm⁻¹, a zero-point energy of 65.2 meV per atom, and at 298 K an entropy of 20.9 and a heat capacity of 19.1 J/(K·mol of atoms). The lowest gap in the spectrum runs from 326 to 338 cm⁻¹.", "It's calculated as a metal, without LO–TO splitting, so if the real crystal has a gap, the top of each band of modes may be too low.", "The forces are those of its calculated ferromagnetic order at 0 K.", "The remaining notes are on the crystal's structure and ground state.", "The Ru ions lie on a symmetry axis and, by a rough count from the net moment, may have their d level partly filled. Uniform strains that split it led to no clearly lower state, but no run started from a Jahn–Teller distortion that alternates from ion to ion. So r²SCAN+U could have missed a gap that needs such a distortion, or an order of the orbitals or charges.", "The crystal comes out as a metal with its U, which suits insulators: a U favours moments, and an order of charges or orbitals that would open a gap can be missed."]}, "run_times": {"this_property": ["Our DFT code, r²SCAN+U single point (9 atoms, 648 k-points, spin-polarised): 2.5 min on 4 vCPUs (Intel Xeon).", "Our DFT code, r²SCAN+U single point, 76 runs (spin-polarised): from 74 s (9 atoms, 648 k-points) to 28 min (18 atoms, 768 k-points) on 16 vCPUs, summing to 12 h.", "phonopy, phonon spectrum and thermal properties from given force constants (9 atoms): 1 s on 4 vCPUs (AMD EPYC).", "phonopy, phonon density of states from given force constants (9 atoms): 1 s on 4 vCPUs (AMD EPYC).", "phonopy, phonon dispersion from given force constants (9 atoms): 1 s on 4 vCPUs (AMD EPYC).", "Together these used 196 vCPU-hours."]}}